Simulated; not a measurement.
{"formula": "K2UB2O7", "space_group": "C2/c", "property": "refractive index and optical absorption", "method": {"name": "r²SCAN by independent particles, moved to HSE06's gap, without excitons, local fields, phonons or spin–orbit coupling", "program": "dft", "known_error": "In our tests on 54 crystals with direct gaps over 1.2 eV, it missed the refractive index measured below the gap by 3% on average, while Abbe numbers were about a quarter too high, and absorption near the edge was often only half the measured."}, "notes": ["The onsets share the error of HSE06's gap.", "The remaining notes are on the crystal's structure and ground state.", "Where empty 5f levels set the gap, that in r²SCAN can be far narrower than a hybrid functional's, and we haven't tested it against measurement.", "With spin–orbit coupling a gap in r²SCAN is usually too narrow, so it needn't be nearer the real one than the gap without."], "caution": "Some of these results are doubtful; see the notes after them.", "values": {"refractive_index_at_long_wavelengths": 1.7, "electronic_permittivity": 2.88, "refractive_index_at_589_nm": 1.72, "refractive_index_at_589_nm_by_polarisation": {"nearly perpendicular to the bc plane": 1.68, "along b": 1.74, "at 8° from c": 1.75}, "birefringence_at_long_wavelengths": 0.071, "birefringence_at_589_nm": 0.07, "abbe_number": 37, "onset_of_direct_absorption_at_1_per_μm_eV": 4.62, "onset_above_band_gap_eV": 0.37, "onset_of_direct_absorption_at_10_per_μm_eV": 5.09, "direct_absorption_at_589_nm_per_μm": 0, "efficiency_of_an_ideal_solar_cell_0.5_μm_thick_by_direct_absorption_percent": 0.0}, "structure": {"cell": {"a": 12.169, "b": 5.169, "c": 12.236, "beta": 112.71}, "sites": [["K", "8f", 0.1026, 0.2243, 0.6585], ["U", "4c", 0.25, 0.25, 0], ["B", "8f", 0.0777, 0.2511, 0.3578], ["O", "4e", 0, 0.1452, 0.25], ["O", "8f", 0.1063, 0.4949, 0.8681], ["O", "8f", 0.1211, 0.0787, 0.4492], ["O", "8f", 0.2003, 0.3273, 0.1209]], "relaxed_in": "r²SCAN", "starting_structure": "a calculated one from the Open Quantum Materials Database"}, "ground_state": {"method": "r²SCAN", "program": "dft", "energy_above_hull_meV_per_atom": 0, "magnetic_order": "none"}, "notes_on_the_results": {"notes": ["Every transition is moved up by 1.74 eV, which makes the least direct gap 4.25 eV, as in HSE06. That is also its band gap.", "The transition across r²SCAN's least direct gap, at Γ, is forbidden or nearly so: its Kane energy 2|p|²/m is under 0.01 eV. No transition at that point up to 3.0 eV higher has a mean Kane energy of 1 eV.", "Direct absorption that is under 1 per μm, but can still matter in a thick piece, begins at the least direct gap of 4.25 eV.", "Some polarisation reaches 1 per μm at 4.47 eV, and at 5.14 eV all of them do, a spread of 0.67 eV. The first polarisation lies along b and the last at 32° from c, 90° apart. In between, the strongest absorption falls back to 0.84 per μm, at 4.57 eV.", "Up to 11 eV, the mean ε₂, smoothed by 0.1 eV, has peaks of 2.1 at 5.4 eV, 1.2 at 7.2 eV, 0.97 at 8.0 eV and 1.7 at 9.1 eV.", "With an empty 5f shell, the real absorption can begin far under HSE06's gap. UO₃'s begins about 1 eV under it (Wei et al., Chem. Sci. 16, 6744, 2025), and uranyl salts absorb from 2.5 eV (Skrodzki et al., Sci. Rep. 8, 11629, 2018), though our HSE06 gives UO₂F₂ a gap of 5.0 eV. If p, d or f levels of uranium form a band edge, spin–orbit coupling mixes them, which can brighten a weak or forbidden transition, though not one that parity forbids, and can shrink the spread between polarisations. r²SCAN misplaces the f levels of uranium, so the transitions from or to them are unreliable.", "Spin–orbit coupling, which is left out, narrows the least direct gap by 0.19 eV, and may move the onsets by as much.", "A uranyl group also absorbs light from about 2.5 eV (Skrodzki et al., 2018, Sci. Rep. 8, 11629), by an excitation within the group, which a band gap leaves out."]}, "run_times": {"this_property": ["HSE06 single point with band energies (24 atoms, 30 k-points, bands at 4 k-points): 4.8 min on 16 vCPUs (Intel Xeon).", "r²SCAN single point with independent-particle optics (24 atoms, 48 k-points, 24-point k-mesh for the optics, 179 bands, k·p interpolation between the k-points): 2.3 min on 4 vCPUs (Intel Xeon).", "r²SCAN single point with independent-particle optics (24 atoms, 48 k-points, 1 k-point for the optics, 63 empty bands): 72 s on 4 vCPUs (Intel Xeon).", "Together these used 90 vCPU-minutes."]}}